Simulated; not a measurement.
{"formula": "CaV2O4", "space_group": "P1", "property": "relaxed structure and formation energy", "method": {"name": "r²SCAN+U (U = 1 eV on V)", "program": "dft", "known_error": "On oxides and halides with a U in our tests, it missed measured formation enthalpies by 0.03 eV per atom and volumes by 1% on average. Its competing phases and elements may have used any of our builds. Put on one zero, their energies agreed within 0.13 meV per atom in nine of ten, but about one magnetic run in fifty ended in another state."}, "notes": ["A learned potential took the relaxation's first steps, and DFT finished it. No distortion of lower symmetry was looked for, except any that an order of spins or orbitals brings, so the crystal may be unstable against one.", "The hull is built from a list of measured and predicted phases of these elements, in the same method. Most of those were relaxed by a learned potential and then loosely by DFT, which in a few left the potential's cell as it was.", "The energies of the metals with a U, and of O₂, F₂ and Cl₂, each have a shift that is fitted to measured formation enthalpies.", "A label such as Ca1 counts that element's sites, in the structure's order.", "The formation energy is relative to fcc Ca, V's fitted energy and O₂'s fitted energy.", "Its gap is called direct or indirect in the zone of the magnetic cell, which is twice as large as the crystal's primitive cell and folds its bands.", "In our tests on oxides, the gap in r²SCAN with a U missed measured ones by 0.5 eV on average, and was about as often too wide as too narrow.", "r²SCAN+U can choose the wrong magnetic order, or give one to a crystal that really has none.", "With a U, an order of the d orbitals can distort a crystal far more than it really does."], "caution": "Some of these results are doubtful; see the notes after them.", "structure": {"cell": {"a": 6.159, "b": 6.165, "c": 15.444, "alpha": 89.7, "beta": 89.63, "gamma": 60.13}, "sites": [["Ca", "1a", 0, 0, 0], ["Ca", "1a", 0.0004, 0.9998, 0.372], ["Ca", "1a", 0.3346, 0.3338, 0.4211], ["Ca", "1a", 0.6653, 0.6649, 0.7128], ["Ca", "1a", 0.6694, 0.6696, 0.0881], ["Ca", "1a", 0.9986, 0.9992, 0.7532], ["V", "1a", 0.1705, 0.1747, 0.2072], ["V", "1a", 0.1764, 0.6583, 0.2068], ["V", "1a", 0.3249, 0.8362, 0.5419], ["V", "1a", 0.3329, 0.3322, 0.6635], ["V", "1a", 0.335, 0.3338, 0.041], ["V", "1a", 0.4972, 0.4974, 0.8791], ["V", "1a", 0.4979, 0.9939, 0.8792], ["V", "1a", 0.6592, 0.1724, 0.2066], ["V", "1a", 0.6681, 0.667, 0.3307], ["V", "1a", 0.8346, 0.834, 0.5422], ["V", "1a", 0.8374, 0.3238, 0.542], ["V", "1a", 0.9936, 0.4992, 0.8793], ["O", "1a", 0.0014, 0.0009, 0.1474], ["O", "1a", 0.0559, 0.4883, 0.1302], ["O", "1a", 0.1456, 0.7054, 0.476], ["O", "1a", 0.148, 0.1459, 0.4757], ["O", "1a", 0.188, 0.6115, 0.9561], ["O", "1a", 0.1894, 0.1921, 0.9512], ["O", "1a", 0.3315, 0.3312, 0.7883], ["O", "1a", 0.3345, 0.3336, 0.2746], ["O", "1a", 0.3379, 0.8242, 0.279], ["O", "1a", 0.3621, 0.8128, 0.8162], ["O", "1a", 0.4614, 0.0564, 0.1296], ["O", "1a", 0.4915, 0.4634, 0.1321], ["O", "1a", 0.502, 0.9914, 0.615], ["O", "1a", 0.5042, 0.5036, 0.6134], ["O", "1a", 0.6111, 0.1863, 0.9561], ["O", "1a", 0.6616, 0.6629, 0.9485], ["O", "1a", 0.6665, 0.6644, 0.4573], ["O", "1a", 0.7061, 0.145, 0.4762], ["O", "1a", 0.8132, 0.3626, 0.8162], ["O", "1a", 0.8157, 0.8163, 0.8159], ["O", "1a", 0.8246, 0.841, 0.2793], ["O", "1a", 0.8428, 0.3366, 0.2793], ["O", "1a", 0.9922, 0.5014, 0.6149], ["O", "1a", 0.9978, 0.9973, 0.6115]], "relaxed_in": "r²SCAN+U (U = 1 eV on V)", "before_relaxation": {"source": "a calculated one from the Materials Project", "space_group": "P3m1", "cell": {"a": 6.273, "c": 15.631}, "sites": [["Ca", "1a", 0, 0, 0], ["Ca", "1a", 0, 0, 0.2446], ["Ca", "1a", 0, 0, 0.6188], ["Ca", "1b", "1/3", "2/3", 0.333], ["Ca", "1b", "1/3", "2/3", 0.9583], ["Ca", "1c", "2/3", "1/3", 0.668], ["V", "1b", "1/3", "2/3", 0.5777], ["V", "1c", "2/3", "1/3", 0.2864], ["V", "1c", "2/3", "1/3", 0.9095], ["V", "3d", 0.1626, 0.8374, 0.7887], ["V", "3d", 0.4977, 0.5023, 0.1249], ["V", "3d", 0.8295, 0.1705, 0.4531], ["O", "1a", 0, 0, 0.3918], ["O", "1a", 0, 0, 0.8588], ["O", "1b", "1/3", "2/3", 0.1943], ["O", "1b", "1/3", "2/3", 0.7045], ["O", "1c", "2/3", "1/3", 0.0348], ["O", "1c", "2/3", "1/3", 0.52], ["O", "3d", 0.167, 0.833, 0.5257], ["O", "3d", 0.1821, 0.8179, 0.0602], ["O", "3d", 0.4952, 0.5048, 0.86], ["O", "3d", 0.5255, 0.4745, 0.3763], ["O", "3d", 0.8072, 0.1928, 0.1998], ["O", "3d", 0.8524, 0.1476, 0.7213]]}}, "values": {"formation_energy_eV_per_atom": -2.703, "energy_above_hull_meV_per_atom": 107, "band_gap_eV": 0.75, "gap_is_direct": false, "least_direct_gap_eV": 0.76, "density_g_per_cm3": 4.04, "volume_Å3_per_atom": 12.11, "magnetic_order": "antiferromagnetic", "kind_of_order_is_decided_in_this_method": false, "net_moment_μB_per_formula_unit": 0.0, "dimensions_of_bonding": 3, "is_polar": true, "nearest_neighbours_Å": {"V–O": 1.93, "Ca–O": 2.16}, "neighbours": {"Ca1 and Ca3": "4 O at 2.16 to 2.28 Å [CaO₄ tetrahedron, angles 105 to 113°]", "Ca2 and Ca4": "6 O at 2.24 to 2.31 Å [CaO₆ octahedron, angles 74 to 101°]", "Ca5 and Ca6": "4 O at 2.16 to 2.19 Å [CaO₄ tetrahedron, angles 101 to 117°]", "V1, V2, V3, V6, V7, V8, V10, V11 and V12": "6 O at 1.94 to 2.28 Å [VO₆ octahedron, uneven bonds, angles 79 to 102°]", "V4 and V9": "4 O at 1.93 to 1.98 Å [VO₄ tetrahedron, angles 104 to 115°]", "V5": "6 O at 1.97 to 2.08 Å [VO₆ octahedron, angles 79 to 103°]", "O1, O5, O6 and O12": "3 V at 1.94 to 2.08 Å and 1 Ca at 2.16 to 2.28 Å", "O2, O8, O11 and O15": "3 V at 1.96 to 2.08 Å and 1 Ca at 2.17 to 2.26 Å", "O3, O4, O10, O18, O19 and O20": "2 V at 1.95 to 1.96 Å (101 to 103° apart) and 2 Ca at 2.16 to 2.27 Å", "O7 and O17": "4 V (1 at 1.93 to 1.95 and 3 at 2.24 to 2.28 Å)", "O9, O13, O14, O16, O21, O22, O23 and O24": "3 V at 1.93 to 2.18 Å and 1 Ca at 2.16 to 2.31 Å"}, "shortest_distances_of_other_pairs_Å": {"V–V": 2.99, "Ca–V": 3.12, "Ca–Ca": 3.61}, "lowest_mixture_of_other_formulas": [{"formula": "V2O3", "space_group": "C2/c", "share_of_atoms": 0.714, "formation_energy_eV_per_atom": -2.517, "structure_is_from": "the Materials Project"}, {"formula": "CaO", "space_group": "Fm-3m", "share_of_atoms": 0.286, "formation_energy_eV_per_atom": -3.293, "structure_is_from": "the Materials Project"}], "energy_above_that_mixture_meV_per_atom": 35}, "measured": ["Measured on CaV2O4 (calcium ferrite type, Pnma): optical gap 0.07 eV (polycrystal, onset of interband conductivity, optical conductivity).", "Measured on CaV2O4 (Pnma): optical gap 0.07 eV (onset of optical conductivity, optical conductivity from reflectivity).", "Measured on CaV2O4 (calcium ferrite type, Pnma): optical gap 0.07 eV (polycrystal, optical conductivity).", "Measured on CaV2O4 (Pnma): volume 10.54 Å³/atom (diffraction)."], "notes_on_the_results": {"notes": ["The crystal's relaxation began in space group P3m1 with 42 atoms in the primitive cell, and didn't keep that symmetry.", "Through their 4 O, Ca1 and Ca5 each share corners with 12 V. Through their 6 O, Ca2 and Ca4 each share edges with 6 V, and corners with 3 Ca (Ca–O–Ca 109 to 112°) and 3 V. Through their 4 O, Ca3 and Ca6 each share corners with 3 Ca (Ca–O–Ca 109 to 112°) and 9 V. Through its 4 to 6 O, each V shares edges with 0 to 2 Ca and 0 to 6 V, and corners with 3 to 6 Ca and 0 to 9 V (V–O–V 124 to 129°).", "The crystal lies 107 meV per atom above another structure of this formula, one from the Materials Project in space group P2_1/c. That structure has a formation energy of −2.810 eV per atom and 10.6 Å³ per atom, and is listed with 28 atoms in its primitive cell. On its own mesh of k-points, that structure's gap is 1.4 eV in r²SCAN+U (a full calculation may find another magnetic order, and a gap that differs by about 1 eV).", "The magnetic order is undecided, since the lowest states are too close to rank with confidence.", "Occupations of the d shells' natural orbitals, out of 1 for each spin, with U = 1 eV on V: V9, majority 0.98 × 2, 0.23, 0.22, 0.21 and minority 0.18, 0.17, 0.16, 0.09, 0.08; V5, majority 0.98 × 2, 0.28, 0.22, 0.14 and minority 0.23, 0.21, 0.10, 0.07 × 2; V4, majority 0.98 × 2, 0.23, 0.21, 0.20 and minority 0.17 × 2, 0.16, 0.08 × 2; V11, majority 0.98 × 2, 0.29, 0.22, 0.15 and minority 0.22, 0.20, 0.11, 0.07 × 2. Other sites are left out.", "The electrons with a U may settle in several states, and this is the lowest that a search found in this cell. The orbitals with a U have less symmetry than the starting structure, and the atoms were free to follow."]}, "run_times": {"relaxation_and_ground_state": ["The learned potential PET-OMat, first guess at the structure, which DFT may not use (42 atoms): 16 s on 4 vCPUs (AMD EPYC).", "r²SCAN+U single point (42 atoms, 36 k-points, spin-polarised): 1.8 min on 16 vCPUs (Intel Xeon).", "r²SCAN+U search for the lowest filling of the orbitals, 4 runs (spin-polarised, light settings): from 2.9 min (84 atoms, 4 k-points) to 13 min (42 atoms, 9 k-points) on 16 vCPUs, summing to 30 min.", "r²SCAN+U single point, 142 runs: from 22 s (42 atoms, 42 k-points, light settings) to 9.1 min (84 atoms, 36 k-points, spin-polarised) on 16 vCPUs, summing to 3.6 h.", "r²SCAN+U relaxation, 19 runs (spin-polarised): from 78 s (42 atoms, 42 k-points, 6 steps) to 39 min (84 atoms, 20 k-points, 15 steps) on 16 vCPUs, summing to 2.5 h.", "r²SCAN+U single point with band energies, 2 runs (84 atoms, 36 k-points, spin-polarised): 5.3 min (bands at 59 k-points) and 6.7 min (bands at 78 k-points) on 16 vCPUs (AMD EPYC).", "Together these used 108 vCPU-hours."]}}